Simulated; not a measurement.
{"formula": "SrGeOSe2", "space_group": "P2_12_12_1", "property": "Seebeck coefficient against doping and temperature", "of": {"carriers": "holes"}, "method": {"name": "Boltzmann equation at a constant relaxation time, on r²SCAN's bands with spin–orbit coupling", "program": "The DFT code and BoltzTraP2 26.3.1", "known_error": "In our only tests with gaps over 1 eV in r²SCAN, on three oxides and TiCoSb, whose gaps reach 2.2 eV, it fell short of all 14 measured coefficients, typically by a third. Our checks add no k-points between the lines that a note describes, so a value can occasionally be off by several times what they show, above all where many bands cross near an edge, as in a supercell."}, "notes": ["Each mass is that of one parabolic band with as many holes and the same conductivity or Seebeck coefficient.", "The values without an axis are for grains of all orientations side by side.", "While one sign of carrier conducts, the coefficient depends on how the relaxation time changes with energy, and not on its length. The second set of values has scattering in proportion to the density of states, which in doped crystals missed measurements by more, nearly always falling short, and sometimes had the wrong sign.", "The highest power factor is sought among the dopings of 10¹⁷ to 10²¹ per cm³ that give the coefficient the carriers' own sign, and leave the Fermi level within 0.5 eV of the gap.", "Doping only moves the Fermi level in the static crystal's bands, which is crude at 10²¹ per cm³. Phonon drag and polarons are left out, and whether the crystal can be so doped or so heated isn't calculated.", "The remaining notes are on the crystal's structure and ground state.", "The gap in r²SCAN is typically 20 to 30% too narrow, by our tests."], "values": {"net_doping_per_cm3": [1e+18, 1e+19, 1e+20, 1e+21], "seebeck_coefficient_microvolt_per_K": {"300 K": [511, 316, 144, 51], "600 K": [642, 444, 255, 112], "900 K": [723, 525, 331, 160]}, "seebeck_coefficient_with_scattering_by_density_of_states_microvolt_per_K": {"300 K": [438, 243, 69, -45], "600 K": [552, 355, 162, 2], "900 K": [627, 428, 232, 54]}, "seebeck_coefficient_by_axis_microvolt_per_K": {"a": {"300 K": [509, 314, 144, 61], "600 K": [643, 446, 257, 110], "900 K": [719, 521, 326, 152]}, "b": {"300 K": [522, 327, 152, 28], "600 K": [640, 442, 251, 101], "900 K": [718, 520, 325, 154]}, "c": {"300 K": [510, 315, 138, null], "600 K": [639, 442, 253, null], "900 K": [null, null, null, null]}}, "conductivity_over_relaxation_time_1e18_per_ohm_m_s": {"300 K": [0.021, 0.21, 1.7, 6.4], "600 K": [0.01, 0.1, 0.92, 5.3], "900 K": [0.006, 0.059, 0.57, 4.2]}, "conductivity_over_relaxation_time_by_axis_1e18_per_ohm_m_s": {"a": {"300 K": [0.041, 0.4, 3.2, 13], "600 K": [0.02, 0.19, 1.8, 10], "900 K": [0.011, 0.11, 1.1, 8.0]}, "b": {"300 K": [0.011, 0.1, 0.89, 3.2], "600 K": [0.0052, 0.052, 0.47, 2.6], "900 K": [0.003, 0.03, 0.29, 2.1]}, "c": {"300 K": [0.012, 0.12, 0.99, null], "600 K": [0.0057, 0.057, 0.51, null], "900 K": [null, null, null, null]}}, "fermi_level_below_the_valence_band_top_eV": {"300 K": [-0.09, -0.03, 0.04, 0.16], "600 K": [-0.27, -0.15, -0.03, 0.12], "900 K": [-0.48, -0.3, -0.12, 0.07]}, "conductivity_mass_in_electron_masses": {"300 K": [1.3, 1.4, 1.7, 4.4], "600 K": [2.8, 2.8, 3.1, 5.3], "900 K": [4.7, 4.7, 5.0, 6.7]}, "seebeck_mass_in_electron_masses": {"300 K": [1.1, 1.2, 1.2, 1.7], "600 K": [1.6, 1.6, 1.6, 2.1], "900 K": [2.0, 2.0, 2.0, 2.2]}, "highest_power_factor_over_relaxation_time_1e10_W_per_m_K2_s": {"300 K": 3.5, "600 K": 7.3, "900 K": 11}, "doping_at_that_power_factor_per_cm3": {"300 K": 8e+19, "600 K": 4e+20, "900 K": 9e+20}, "seebeck_coefficient_at_that_power_factor_microvolt_per_K": {"300 K": 159, "600 K": 162, "900 K": 167}, "gap_of_these_bands_eV": 2.86}, "structure": {"cell": {"a": 4.695, "b": 8.38, "c": 12.666}, "sites": [["Sr", "4a", 0.0816, 0.0668, 0.146], ["Ge", "4a", 0.2325, 0.3393, 0.5671], ["O", "4a", 0.0209, 0.82, 0.0384], ["Se", "4a", 0.0777, 0.2502, 0.7297], ["Se", "4a", 0.079, 0.4132, 0.0324]], "relaxed_in": "r²SCAN", "starting_structure": "a calculated one from the Open Quantum Materials Database"}, "ground_state": {"method": "r²SCAN", "program": "dft", "energy_above_hull_meV_per_atom": 0, "magnetic_order": "none"}, "notes_on_the_results": {"notes": ["The bands have a gap of 2.86 eV, against a gap of 2.91 eV without spin–orbit coupling.", "The sums count the calculated bands' states within 1.2 eV of the band edges, with BoltzTraP2's limit on the Fermi function's argument (fd._FD_XMAX) set to 60. For the second set, our script finds the mean squared velocity at each energy in bins of 0.005 meV, on up to eight randomly shifted k-meshes.", "BoltzTraP2 interpolated the bands from 140 k-points that symmetry leaves distinct, and misses further points near the edges by about 2 meV. The crystal's lattice planes lie up to 12.7 Å apart, so each k-point near a band edge was put on a line of 12 across the zone, at right angles to those planes. As a check, the sums were repeated with lines of half as many, and with a Fourier series that is smoother from one line to the next, each time with other random shifts. That changes the given tables of Seebeck coefficients and conductivities by 4% or less, with a coefficient's size taken as at least 86 μV/K and at most 500. Any that it changes by over 5%, or doesn't give, is null, as is an axis's coefficient wherever its conductivity is. So is any mass or power factor that rests on one, or itself changes by over 10%, or whose best doping isn't settled."]}, "run_times": {"this_property": ["r²SCAN+SOC single point with band energies, 3 runs (20 atoms, 24 k-points): from 39 s (bands at 26 k-points) to 3.2 min (bands at 45 k-points) on 16 vCPUs, summing to 4.8 min.", "r²SCAN+SOC single point with band energies (20 atoms, 24 k-points, bands at 93 k-points): 2.5 min on 16 vCPUs (Intel Xeon).", "BoltzTraP2, band interpolation and Boltzmann transport, 3 runs (20 atoms, 36 bands): from 25 s (89 irreducible k-points) to 31 s (140 irreducible k-points) on 4 vCPUs (AMD EPYC), summing to 81 s.", "Together these used 2.0 vCPU-hours."]}}